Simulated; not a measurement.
{"formula": "Ca2MnTiO6", "space_group": "P2_1/c", "property": "refractive index and optical absorption", "method": {"name": "r²SCAN+U by independent particles, moved to HSE06's gap, without excitons, local fields, phonons or spin–orbit coupling", "program": "dft", "known_error": "We have no test on magnets, and in our tests on 54 other crystals with direct gaps over 1.2 eV, it missed the refractive index measured below the gap by 3% on average."}, "notes": ["In a magnet one shift for all transitions is crude, and those within an ion's own shell, which colour many such crystals, are missing.", "The onsets share the error of HSE06's gap. In our tests on 44 magnetic insulators of 3d metals, HSE06 missed the measured gap, mostly an edge of absorption, by 0.7 eV on average, and was usually too wide.", "The remaining notes are on the crystal's structure and ground state.", "In our tests on oxides, the gap in r²SCAN with a U missed measured ones by 0.5 eV on average, and was about as often too wide as too narrow.", "r²SCAN+U can choose the wrong magnetic order, or give one to a crystal that really has none."], "caution": "The crystal's structure or ground state is in some doubt; see the notes after the results.", "structure": {"cell": {"a": 5.31, "b": 5.363, "c": 9.209, "beta": 125.12}, "sites": [["Ca", "4e", 0.2421, 0.0378, 0.7495], ["Mn", "2a", 0, 0, 0], ["Ti", "2d", 0.5, 0, 0.5], ["O", "4e", 0.1715, 0.2159, 0.4635], ["O", "4e", 0.2472, 0.7094, 0.4631], ["O", "4e", 0.3167, 0.0146, 0.2464]], "relaxed_in": "r²SCAN+U (U = 1.7 eV on Mn and 1.4 eV on Ti)", "starting_structure": "a calculated one from the Materials Project"}, "values": {"refractive_index_at_long_wavelengths": 2.35, "electronic_permittivity": 5.5, "refractive_index_at_589_nm": 2.48, "refractive_index_at_589_nm_by_polarisation": {"nearly perpendicular to the ab plane": 2.47, "at 5° from a": 2.48, "along b": 2.49}, "birefringence_at_long_wavelengths": 0.01, "birefringence_at_589_nm": 0.018, "abbe_number": 12, "onset_of_direct_absorption_at_1_per_μm_eV": 3.23, "onset_above_band_gap_eV": 0.08, "onset_of_direct_absorption_at_10_per_μm_eV": 3.46, "direct_absorption_at_589_nm_per_μm": 0, "efficiency_of_an_ideal_solar_cell_0.5_μm_thick_by_direct_absorption_percent": 2.6}, "ground_state": {"method": "r²SCAN+U", "program": "dft", "energy_above_hull_meV_per_atom": 0, "magnetic_order": "antiferromagnetic"}, "notes_on_the_results": {"notes": ["Every transition is moved up by 1.02 eV, which makes the least direct gap 3.15 eV, as in HSE06. That is also its band gap.", "The transition across r²SCAN+U's least direct gap, at Γ, is forbidden or nearly so: its Kane energy 2|p|²/m is under 0.01 eV. The first transition at that point whose mean Kane energy is 1 eV or more lies 0.34 eV higher.", "Some polarisation reaches 1 per μm at 3.20 eV, and at 3.38 eV all of them do, a spread of 0.17 eV. The first polarisation lies at 12° from a and the last nearly perpendicular to the ab plane, 88° apart.", "Up to 10 eV, the mean ε₂, smoothed, has peaks of 4.1 at 3.8 eV, 7.6 at 4.9 eV and 8.5 at 5.5 eV.", "Sunlight (AM1.5G) offers 1.2 mA/cm² above the band gap of 3.15 eV, of which a film 500 nm thick on a mirror, with no reflection at its front, absorbs 1.0. With only the radiative loss of a perfect absorber with that gap, a film's efficiency would be 2.6%.", "The remaining notes are on the crystal's structure and ground state.", "In rougher runs, whose k-points may differ, another magnetic order has nearly the lowest one's energy, and a gap in r²SCAN+U that is about 0.4 eV wider."]}, "run_times": {"this_property": ["HSE06 single point with band energies (20 atoms, 36 k-points, bands at 7 k-points, spin-polarised): 71 s on 16 vCPUs (AMD EPYC).", "r²SCAN+U single point with independent-particle optics, 2 runs (20 atoms, 200 k-points, spin-polarised): 52 s (1 k-point for the optics, 67 empty bands) and 28 min (91 empty bands) on 16 vCPUs (AMD EPYC).", "Together these used 8.0 vCPU-hours."]}}